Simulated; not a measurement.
{"formula": "Mg2Ag6Zn3", "space_group": "C2/m", "property": "plasma frequency and Fermi velocity", "method": {"name": "r²SCAN", "program": "The DFT code and BoltzTraP2 26.3.1", "known_error": "In our tests on 28 metals, its plasma frequencies missed the measured ones by 13% in the median and were mostly too high, most of all in the magnets Fe and FeSn, at 1.7 and 2.6 times the measured."}, "notes": ["BoltzTraP2 interpolated the bands from 2289 irreducible k-points. The sums over the Fermi surface are at 300 K, without spin–orbit coupling. The plasma frequency is Drude's, unscreened. All electrons are taken to have one mean free path λ, which isn't calculated. Correlations that make electrons heavier are left out."], "structure": {"cell": {"a": 6.133, "b": 7.342, "c": 8.406, "beta": 100.55}, "sites": [["Mg", "4i", 0.2653, 0, 0.1845], ["Ag", "4g", 0, 0.2717, 0], ["Ag", "8j", 0.1051, 0.2978, 0.3572], ["Zn", "2c", 0, 0, 0.5], ["Zn", "4i", 0.1831, 0, 0.8263]], "relaxed_in": "r²SCAN", "starting_structure": "a calculated one from the Alexandria database"}, "values": {"plasma_frequency_eV": 7.14, "rms_fermi_velocity_1e5_m_per_s": 11.0, "resistivity_times_mean_free_path_1e-16_ohm_m2": 11.0, "lowest_plasma_frequency_eV": 6.65, "highest_plasma_frequency_eV": 7.44, "resistivity_times_mean_free_path_along_best_axis_1e-16_ohm_m2": 10.2, "resistivity_times_mean_free_path_along_worst_axis_1e-16_ohm_m2": 12.4}, "ground_state": {"method": "r²SCAN", "program": "dft", "energy_above_hull_meV_per_atom": 57, "magnetic_order": "none"}, "notes_on_the_results": {"notes": ["The plasma frequency is 7.44 eV along b, 7.32 at 3° from [101] and 6.65 at 21° from [10−1], with a root mean square of 7.14. On their own k-mesh, these sums have 0.27 states per eV and atom at the Fermi level.", "The resistivity times λ is 10.2 × 10⁻¹⁶ Ω m² along b, 10.6 along [101] and 12.4 at 18° from [10−1], with a harmonic mean of 11.0."]}, "run_times": {"this_property": ["r²SCAN single point with band energies, 9 runs (11 atoms, 252 k-points): from 11 s (bands at 117 k-points) to 36 s (bands at 763 k-points) on 16 vCPUs (AMD EPYC), summing to 3.7 min.", "BoltzTraP2, band interpolation and Boltzmann transport, 4 runs (11 atoms, 7 bands): from 15 s (117 irreducible k-points) to 37 s (2,289 irreducible k-points) on 4 vCPUs (AMD EPYC), summing to 82 s.", "Together these used 64 vCPU-minutes."]}}